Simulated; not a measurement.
{"formula": "C7H13ClOPdS", "space_group": "P-1", "property": "relaxed structure and formation energy", "method": {"name": "r²SCAN+rVV10", "program": "dft", "known_error": "On molecular and organic crystals with hydrogen in our tests, none with a Hubbard U, it put 14 formation energies 0.1 eV per atom below their measured enthalpies, and made volumes 5% too small, on average. Its competing phases and elements may have used any of our builds. Put on one zero, their energies agreed within 0.13 meV per atom in nine of ten, but about one magnetic run in fifty ended in another state."}, "notes": ["The hull is built from a list of measured and predicted phases of these elements, in the same method. Most of those were relaxed by a learned potential and then loosely by DFT, which in a few left the potential's cell as it was.", "In our tests the cohesive energies of 22 transition metals missed by 0.4 eV per atom on average, and a compound carries its elements' errors in proportion.", "The formation energy leaves out zero-point energy, which matters with so much hydrogen.", "The cohesive energy is relative to free atoms, and not to free molecules.", "An organic compound can lie far above the hull and still keep, since its bonds change only over high barriers.", "The groups are judged by their atoms' distances, and leave out bonds to metals.", "A label such as H1 counts that element's sites, in the structure's order.", "Our list of phases has no other structure of this formula, so none was compared.", "In a crystal of molecules, the gap in r²SCAN+rVV10 was typically 35 to 45% narrower than by G₀W₀ in our tests."], "structure": {"cell": {"a": 4.901, "b": 8.87, "c": 11.18, "alpha": 69.5, "beta": 90.49, "gamma": 81.31}, "sites": [["Pd", "2i", 0.2582, 0.489, 0.117], ["H", "2i", 0.0084, 0.4732, 0.6524], ["H", "2i", 0.0966, 0.8301, 0.3967], ["H", "2i", 0.1206, -0.0066, 0.8157], ["H", "2i", 0.1371, 0.1268, 0.426], ["H", "2i", 0.1997, 0.1655, 0.8469], ["H", "2i", 0.2304, 0.8773, 0.0497], ["H", "2i", 0.1928, 0.1285, 0.2678], ["H", "2i", 0.2244, 0.2342, 0.6124], ["H", "2i", 0.2485, 0.5467, 0.4527], ["H", "2i", 0.2344, 0.6284, 0.781], ["H", "2i", 0.371, 0.9208, 0.1787], ["H", "2i", 0.3866, 0.7657, 0.8394], ["H", "2i", 0.4172, -0.0056, 0.3998], ["C", "2i", 0.0244, 0.2244, 0.6547], ["C", "2i", 0.0524, 0.1232, 0.7973], ["C", "2i", 0.1286, 0.6062, 0.3615], ["C", "2i", 0.2313, 0.8508, 0.1525], ["C", "2i", 0.2928, 0.1164, 0.3589], ["C", "2i", 0.4142, 0.6864, 0.7834], ["C", "2i", 0.4804, 0.2412, 0.343], ["O", "2i", 0.458, 0.7203, 0.5656], ["S", "2i", 0.3774, 0.6352, 0.2352], ["Cl", "2i", 0.1398, 0.315, 0.0106]], "relaxed_in": "r²SCAN+rVV10", "before_relaxation": {"source": "a measured one from the Crystallography Open Database", "space_group": "P-1", "cell": {"a": 5.007, "b": 9.04, "c": 11.321, "alpha": 70.1, "beta": 89.9, "gamma": 80.67}, "sites": [["Pd", "2i", 0.2489, 0.4892, 0.115], ["H", "2i", 0.012, 0.4548, 0.6548], ["H", "2i", 0.0901, 0.8272, 0.3864], ["H", "2i", 0.1092, 0.0094, 0.8105], ["H", "2i", 0.1482, 0.1382, 0.4146], ["H", "2i", 0.194, 0.1586, 0.8389], ["H", "2i", 0.1975, 0.8688, 0.0566], ["H", "2i", 0.1994, 0.1404, 0.2745], ["H", "2i", 0.1995, 0.2251, 0.621], ["H", "2i", 0.2172, 0.557, 0.4396], ["H", "2i", 0.271, 0.6308, 0.7814], ["H", "2i", 0.3403, 0.9165, 0.1624], ["H", "2i", 0.3804, 0.7611, 0.8276], ["H", "2i", 0.3931, 0.0165, 0.39], ["C", "2i", 0.0202, 0.2215, 0.6579], ["C", "2i", 0.0538, 0.1243, 0.7975], ["C", "2i", 0.1212, 0.6104, 0.3557], ["C", "2i", 0.2201, 0.8466, 0.1482], ["C", "2i", 0.287, 0.1245, 0.3563], ["C", "2i", 0.4307, 0.6805, 0.7867], ["C", "2i", 0.4719, 0.2452, 0.3403], ["O", "2i", 0.463, 0.72, 0.5694], ["S", "2i", 0.364, 0.6358, 0.2305], ["Cl", "2i", 0.1414, 0.3185, 0.0103]]}}, "values": {"formation_energy_eV_per_atom": -0.242, "energy_above_hull_meV_per_atom": 133, "cohesive_energy_eV_per_atom": 4.24, "band_gap_eV": 2.19, "gap_is_direct": false, "least_direct_gap_eV": 2.21, "density_g_per_cm3": 2.12, "volume_Å3_per_atom": 9.35, "magnetic_order": "none", "covalent_groups_of_non_metals_per_formula_unit": {"C4H8S": 1, "C3H5O": 1}, "dimensions_of_bonding": 0, "is_polar": false, "nearest_neighbours_Å": {"H–C": 1.09, "C–O": 1.23, "C–S": 1.83, "Pd–C": 2.06, "Pd–Cl": 2.38}, "neighbours": {"Pd": "1 C at 2.06 Å, 1 S at 2.28 Å and 2 Cl at 2.38 and 2.46 Å [PdCSCl₂ square, angles 85 to 98°]", "H1, H2, H3, H4, H5, H6, H7, H8, H9, H10, H11, H12 and H13": "1 C at 1.09 to 1.10 Å", "C1 and C2": "2 H at 1.09 Å (108 to 109° apart) and 2 C at 1.52 Å (C–C–C 107 to 108°)", "C3 and C4": "2 H at 1.09 Å (109 to 110° apart), 1 C at 1.52 Å and 1 S at 1.83 to 1.85 Å (C–C–S 106°)", "C5": "3 H (2 at 1.09 and 1 at 1.10 Å) and 1 C at 1.51 Å", "C6": "2 H at 1.09 Å (113° apart), 1 C at 1.47 Å and 1 Pd at 2.06 Å (C–C–Pd 103°)", "C7": "1 O at 1.23 Å and 2 C at 1.47 and 1.51 Å", "O": "1 C at 1.23 Å", "S": "2 C at 1.83 and 1.85 Å (94° apart) and 1 Pd at 2.28 Å", "Cl": "2 Pd at 2.38 and 2.46 Å (95° apart)"}, "shortest_distances_of_other_pairs_Å": {"Pd–Pd": 3.52}, "lowest_mixture_of_other_formulas": [{"formula": "CH4", "space_group": "I-43m", "share_of_atoms": 0.521, "formation_energy_eV_per_atom": -0.258, "structure_is_from": "the Materials Project"}, {"formula": "(H3O)Cl", "space_group": "R3m", "share_of_atoms": 0.208, "formation_energy_eV_per_atom": -0.969, "structure_is_from": "the Materials Project"}, {"formula": "C", "share_of_atoms": 0.188}, {"formula": "PdS", "space_group": "P4_2/m", "share_of_atoms": 0.083, "formation_energy_eV_per_atom": -0.469, "structure_is_from": "the Materials Project"}], "energy_above_that_mixture_meV_per_atom": 133}, "measured": ["Measured at 173 K: a = 5.007 Å, b = 9.040 Å, c = 11.321 Å, α = 70.10°, β = 89.90° and γ = 80.67° (source paper unknown; COD 4077297). The relaxed volume is 5.4% smaller. In the measured cell, the relaxed fractional coordinates put every atom but H within 0.10 Å of its measured place, and every H within 0.26 Å. A measured place of H is often rough, above all where it was found with X-rays, which hardly see H and put it too near the atom that it is bonded to.", "Measured: volume 9.89 Å³/atom (173 K, diffraction)."], "notes_on_the_results": {"notes": ["DFT reaches this structure both by itself and after a learned potential has taken the relaxation's first steps. No distortion of lower symmetry was looked for, except any that an order of spins or orbitals brings, so the crystal may be unstable against one.", "Its volume ends 5% smaller than in the measured structure from which it began. The calculation leaves out thermal and zero-point expansion.", "Through its 1 S and 2 Cl, Pd shares an edge with 1 Pd. That count leaves out C and O.", "The strongest bonds, judged by their lengths, form separate Pd₂H₂₆C₁₄O₂S₂Cl₂ groups, and the shortest contact between those is H–H at 2.16 Å. Between atoms other than H it is C–O at 3.26 Å.", "The formation energy is relative to fcc Pd (ferromagnetic in r²SCAN+rVV10, unlike the real metal; the moments lower that metal by about 10 meV per Pd atom), H₂ molecules, graphite, O₂ molecules, orthorhombic S₈ and Cl₂ molecules.", "No moments survive from a start with parallel spins.", "The band gap is indirect, from the zone-boundary point k = (0, 0, 0.5) to the zone-boundary point k = (0, 0.5, 0). The least direct gap lies at a point near k = (0.01, 0.33, −0.29). Here k is in the reciprocal axes of the conventional cell."]}, "run_times": {"relaxation_and_ground_state": ["The learned potential PET-MAD, first guess at the structure, which DFT may not use (48 atoms): 24 s on 4 vCPUs (Intel Xeon).", "r²SCAN+rVV10 single point, 2 runs (48 atoms, 24 k-points, spin-polarised): 12 to 15 s each on 16 vCPUs.", "r²SCAN+rVV10 relaxation, 4 runs (48 atoms): from 20 s (16 k-points, 10 steps) to 28 s (24 k-points, 12 steps) on 16 vCPUs (AMD EPYC), summing to 91 s.", "r²SCAN+rVV10 single point with band energies, 3 runs (48 atoms, 24 k-points): from 10 s (bands at 30 k-points) to 21 s (bands at 114 k-points) on 16 vCPUs (AMD EPYC), summing to 45 s.", "Together these used 45 vCPU-minutes."]}}